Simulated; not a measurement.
{"material": "amorphous SiO₂/largely crystalline HfO₂ with an oxide layer of 50% Ca and 50% Sn", "family": "dipole layers between amorphous silica and largely crystalline hafnia", "design": {"dopant": "Sn", "codopant": "Ca", "share": 50}, "added_cations_1e14_per_cm2": {"Ca": 3.63, "Sn": 3.63}, "method": "Learned potentials made this structure. NEP89 quenched the two films, and PET-MAD relaxed them, and then, with every mass set to 25 u, melted the middle of the stack at 5000 K, held it at 3200 K for 4.5 ps, cooled it to 1400 K in 9 ps and then to 100 K, and relaxed it. r²SCAN at 500 eV (PAW, Γ point, dipole correction) then relaxed it for up to 12 steps, towards 0.12 eV/Å. Atoms tagged 0 stayed where the potentials put them, and those tagged 2 moved as one body. The undoped stacks' and crystalline oxides' values were calculated beforehand in the DFT code, with the same PAW files. A threshold shift is the vacuum step of a blank, which is the same stack with a layer of HfO₂, less this stack's.", "check_against_measurements": "This method missed its check: for six elements, differences between mean shifts were 0.32 V off, where 0.25 was allowed and predicting no change gives 0.44. That supports a large change's direction, and not its size. The other quantities are unchecked. No measured shift was compared for Ca. No measured shift was compared for Sn.", "limits": "There is no silicon channel, gate metal or fixed charge, and the layer was put at the interface by hand. The potentials have no explicit long-range electrostatics. PET-MAD's energies favour large dipoles more than r²SCAN's do, so it probably exaggerates differences between layers. The slab's free faces can set its gap. The melt's height is fixed by an assumed volume for each oxide, which the added thickness mostly repeats.", "note": "This is one small glass. Its step scatters from glass to glass by 0.6 to 1.2 V, depending on the layer, so only the mean of many is a prediction. A state's shares are as the DFT code divides it among the atoms, and another division would give other shares.", "zero_of_the_shifts": "The blank only adds HfO₂ to HfO₂, which should shift nothing, yet its vacuum step lies 0.26 ± 0.05 V from that of the stack with no layer, for an unknown cause. So the zero of these shifts is unsure by about that much, and those from the blank were mostly more negative than the measured ones.", "threshold_shift_of_all_cells_V": {"mean": -0.522, "standard_error": 0.074, "cells": 123, "mean_from_the_stack_with_no_layer": -0.273}, "r2SCAN": {"vacuum_step_hafnia_less_silica_eV": 0.92, "slab_gap_eV": 2.392, "highest_filled_state_shares": {"Si": 0.0, "O": 0.95, "Hf": 0.05, "Ca": 0.0, "Sn": 0.0}, "lowest_empty_state_shares": {"Si": 0.07, "O": 0.6, "Hf": 0.02, "Ca": 0.03, "Sn": 0.29}, "threshold_shift_V": -2.161, "largest_force_left_eV_per_angstrom": 0.119, "dopants": {"Ca": {"effective_coordination_number": 5.16, "oxygen_bond_angstrom": 2.388, "share_of_its_oxygens_on_Si": 0.58, "share_of_its_oxygens_on_Hf": 0.42}, "Sn": {"effective_coordination_number": 4.87, "oxygen_bond_angstrom": 2.035, "share_of_its_oxygens_on_Si": 0.5, "share_of_its_oxygens_on_Hf": 0.38}}, "Si_O_Si_bridges": 42, "oxygens_on_one_Si": 12, "O_O_bonds": 0}, "structure_from_the_learned_potentials": {"cell_angstrom": [10.5, 10.5, 29.0], "elements": "Si Si O O O O Si Si O Si Si Si O O Si O O O O O Si Si Si O Si Si O O Si Si O Si O O O O O Si Si O O O O O O O O O O O Si O Si O O O Si O O O Si O O O O O O O O Si Si O O O O O Hf Hf Hf O O O Hf O O O O O Hf O Hf O Hf O O O O Hf O O Hf O Hf Hf Hf O O Hf Hf O Hf O O O O O Hf O O O O O Hf Hf Hf O Hf O Hf O O O O O O Hf O O O O O Hf O Hf O O Ca O O Sn O Sn O O O O O Ca Ca O Ca Sn Sn O", "tags": "11101110100010000010101010011111000100001110011001001010010111100110010111211111121212222121212112221222111211222212111221212112221111222222112111111111111111111111", "positions_angstrom": [[2.496, 0.111, 12.0], [8.052, 1.204, 9.222], [1.787, 5.578, 9.52], [2.651, 1.291, 7.241], [2.025, 10.12, 13.41], [6.819, 7.467, 14.591], [5.87, 6.858, 10.722], [8.625, 1.405, 6.132], [9.66, 3.718, 13.947], [2.862, 2.906, 7.172], [1.826, 6.92, 8.524], [10.411, 3.842, 6.082], [0.945, 0.945, 18.136], [6.499, 3.457, 7.405], [7.624, 4.631, 7.449], [4.256, 3.054, 6.25], [7.015, 5.874, 6.625], [8.949, 10.359, 5.709], [5.392, 4.562, 15.621], [7.37, 8.236, 5.583], [5.672, 0.1, 15.451], [3.783, 0.12, 7.279], [2.135, 4.019, 9.849], [3.461, 9.398, 6.248], [8.394, 7.166, 14.95], [7.291, 8.768, 8.79], [8.755, 1.414, 7.775], [7.006, 4.342, 13.636], [0.218, 1.603, 10.705], [7.396, 4.186, 10.341], [1.391, 0.498, 10.856], [0.088, 2.358, 13.641], [2.096, 7.242, 5.378], [6.136, 8.044, 7.9], [7.091, 1.838, 5.646], [4.177, 3.454, 13.7], [9.135, 4.276, 6.995], [0.604, 6.722, 5.866], [6.324, 7.329, 6.436], [3.176, 3.6, 8.63], [10.426, 1.284, 14.826], [9.307, 8.515, 15.023], [7.327, 2.54, 9.958], [7.843, 4.937, 9.013], [9.776, 2.42, 5.5], [7.124, 7.852, 10.178], [1.956, 8.197, 9.531], [1.421, 3.504, 6.665], [3.222, 7.095, 7.701], [0.846, 2.951, 9.965], [3.409, 7.758, 6.223], [8.639, 8.682, 7.83], [8.563, 4.683, 13.162], [4.869, 7.239, 5.714], [4.539, 7.537, 10.028], [10.0, 7.893, 5.601], [8.78, 8.806, 6.182], [3.541, 9.508, 11.302], [7.026, 10.352, 9.038], [6.096, 5.206, 10.663], [3.074, 2.959, 12.63], [10.119, 1.928, 12.176], [3.465, 1.446, 12.161], [5.224, 0.85, 7.054], [3.758, 9.966, 8.74], [1.653, 2.836, 13.485], [2.864, 3.908, 11.316], [0.204, 5.249, 5.245], [0.657, 6.54, 7.483], [3.473, 8.777, 9.826], [5.748, 2.313, 6.533], [9.409, 0.897, 10.054], [4.911, 1.502, 15.925], [6.189, 6.097, 20.072], [7.875, 2.581, 23.75], [3.406, 0.795, 18.009], [7.345, 9.5, 18.27], [4.847, 4.408, 19.608], [4.788, 7.837, 19.565], [1.473, 9.673, 16.261], [0.918, 2.599, 20.091], [2.625, 6.086, 23.743], [9.954, 7.878, 19.647], [10.317, 2.584, 23.692], [6.149, 9.521, 20.026], [7.877, 6.08, 23.744], [2.619, 9.585, 23.747], [10.271, 7.837, 21.736], [9.022, 7.833, 23.322], [6.143, 7.732, 18.076], [6.435, 9.581, 22.222], [9.049, 0.182, 17.544], [9.023, 0.83, 23.324], [0.866, 7.843, 18.227], [7.548, 4.328, 21.933], [8.891, 2.427, 19.539], [6.403, 0.924, 18.334], [3.769, 0.832, 23.322], [5.021, 0.831, 21.738], [7.55, 0.829, 21.936], [2.215, 2.584, 18.328], [5.022, 7.83, 21.735], [3.769, 7.834, 23.319], [3.771, 4.333, 23.324], [10.049, 0.782, 19.59], [8.847, 9.666, 19.862], [0.896, 6.048, 20.09], [1.186, 6.086, 22.216], [7.368, 2.749, 18.188], [3.508, 4.506, 17.902], [6.435, 6.08, 22.221], [7.549, 7.832, 21.934], [5.021, 4.331, 21.739], [10.272, 0.832, 21.736], [8.434, 6.139, 16.19], [10.318, 6.085, 23.689], [2.119, 6.176, 18.406], [3.673, 2.653, 19.726], [3.344, 7.898, 17.865], [2.299, 7.836, 21.928], [2.3, 0.835, 21.931], [0.926, 9.62, 20.066], [6.434, 2.578, 22.222], [7.549, 6.134, 18.302], [1.183, 9.586, 22.217], [6.154, 2.696, 20.083], [4.826, 0.868, 19.592], [10.313, 9.586, 23.692], [1.186, 2.584, 22.219], [2.624, 2.585, 23.748], [3.77, 6.216, 14.466], [1.835, 5.921, 16.257], [2.261, 2.943, 16.198], [3.625, 6.139, 19.81], [5.06, 9.581, 23.69], [9.022, 4.33, 23.32], [5.066, 2.581, 23.696], [5.068, 6.085, 23.695], [7.87, 9.581, 23.755], [2.3, 4.334, 21.933], [6.238, 4.428, 18.138], [10.04, 4.291, 19.654], [10.272, 4.33, 21.734], [2.168, 9.616, 18.406], [8.887, 6.086, 19.843], [6.344, 0.794, 14.038], [2.792, 7.995, 15.48], [3.66, 9.576, 19.817], [8.636, 7.897, 18.091], [10.06, 10.121, 15.971], [8.483, 4.391, 11.555], [6.111, 2.765, 14.884], [4.476, 9.611, 14.909], [8.915, 6.195, 13.632], [0.914, 4.325, 18.182], [8.776, 4.378, 18.025], [7.586, 2.652, 16.178], [2.708, 0.893, 15.26], [10.186, 4.631, 16.265], [6.746, 9.832, 16.32], [5.468, 9.354, 12.919], [3.332, 4.598, 15.815], [5.664, 5.927, 14.063], [5.666, 7.096, 12.317]]}, "structure_after_r2SCAN": {"cell_angstrom": [10.5, 10.5, 29.0], "elements": "Si Si O O O O Si Si O Si Si Si O O Si O O O O O Si Si Si O Si Si O O Si Si O Si O O O O O Si Si O O O O O O O O O O O Si O Si O O O Si O O O Si O O O O O O O O Si Si O O O O O Hf Hf Hf O O O Hf O O O O O Hf O Hf O Hf O O O O Hf O O Hf O Hf Hf Hf O O Hf Hf O Hf O O O O O Hf O O O O O Hf Hf Hf O Hf O Hf O O O O O O Hf O O O O O Hf O Hf O O Ca O O Sn O Sn O O O O O Ca Ca O Ca Sn Sn O", "tags": "11101110100010000010101010011111000100001110011001001010010111100110010111211111121212222121212112221222111211222212111221212112221111222222112111111111111111111111", "positions_angstrom": [[2.415, 0.186, 12.061], [8.026, 1.243, 9.235], [1.772, 5.594, 9.496], [2.651, 1.291, 7.241], [1.903, 10.209, 13.462], [6.701, 7.966, 14.367], [5.805, 6.92, 10.686], [8.625, 1.405, 6.132], [9.677, 4.162, 13.842], [2.862, 2.906, 7.172], [1.826, 6.92, 8.524], [10.411, 3.842, 6.082], [0.715, 1.614, 18.034], [6.499, 3.457, 7.405], [7.624, 4.631, 7.449], [4.256, 3.054, 6.25], [7.015, 5.874, 6.625], [8.949, 10.359, 5.709], [5.116, 4.948, 15.496], [7.37, 8.236, 5.583], [5.549, 0.519, 15.274], [3.783, 0.12, 7.279], [2.103, 4.035, 9.802], [3.461, 9.398, 6.248], [8.269, 7.675, 14.784], [7.291, 8.768, 8.79], [8.755, 1.414, 7.775], [6.946, 4.785, 13.653], [0.162, 1.73, 10.719], [7.322, 4.259, 10.35], [1.297, 0.607, 10.936], [0.059, 2.764, 13.571], [2.096, 7.242, 5.378], [6.136, 8.044, 7.9], [7.091, 1.838, 5.646], [4.334, 3.637, 13.4], [9.135, 4.276, 6.995], [0.604, 6.722, 5.866], [6.324, 7.329, 6.436], [3.176, 3.6, 8.63], [10.325, 1.715, 14.752], [9.18, 9.028, 14.822], [7.29, 2.591, 9.962], [7.843, 4.937, 9.013], [9.776, 2.42, 5.5], [7.107, 7.866, 10.162], [1.912, 8.222, 9.499], [1.421, 3.504, 6.665], [3.222, 7.095, 7.701], [0.808, 2.994, 9.857], [3.409, 7.758, 6.223], [8.639, 8.682, 7.83], [8.48, 5.07, 13.127], [4.869, 7.239, 5.714], [4.486, 7.608, 9.991], [10.0, 7.893, 5.601], [8.78, 8.806, 6.182], [3.421, 9.572, 11.314], [7.026, 10.352, 9.038], [6.004, 5.273, 10.575], [3.114, 3.065, 12.556], [10.082, 2.273, 12.118], [3.402, 1.502, 12.193], [5.224, 0.85, 7.054], [3.758, 9.966, 8.74], [1.682, 3.058, 13.418], [2.849, 3.948, 11.224], [0.204, 5.249, 5.245], [0.657, 6.54, 7.483], [3.408, 8.828, 9.856], [5.748, 2.313, 6.533], [9.362, 0.971, 10.101], [4.73, 1.876, 15.74], [5.941, 6.773, 19.964], [7.62, 3.273, 23.648], [3.172, 1.467, 17.879], [7.116, 10.15, 18.184], [4.612, 5.09, 19.522], [4.538, 8.515, 19.48], [1.272, 10.237, 16.209], [0.671, 3.28, 19.984], [2.37, 6.778, 23.642], [9.703, 8.543, 19.559], [10.062, 3.276, 23.591], [5.893, 10.211, 19.921], [7.622, 6.772, 23.643], [2.363, 10.277, 23.646], [10.015, 8.528, 21.634], [8.766, 8.525, 23.221], [5.907, 8.402, 17.996], [6.179, 10.273, 22.121], [8.865, 0.762, 17.442], [8.767, 1.522, 23.223], [0.612, 8.518, 18.136], [7.293, 5.02, 21.831], [8.652, 3.074, 19.41], [6.164, 1.57, 18.197], [3.514, 1.524, 23.221], [4.766, 1.523, 21.636], [7.295, 1.52, 21.835], [1.961, 3.241, 18.274], [4.766, 8.522, 21.634], [3.514, 8.526, 23.218], [3.516, 5.025, 23.223], [9.806, 1.436, 19.5], [8.589, 10.329, 19.765], [0.638, 6.726, 19.978], [0.93, 6.778, 22.115], [7.115, 3.418, 18.094], [3.272, 5.195, 17.834], [6.18, 6.772, 22.12], [7.294, 8.524, 21.833], [4.766, 5.023, 21.638], [10.017, 1.524, 21.635], [8.225, 6.722, 16.063], [10.062, 6.777, 23.588], [1.878, 6.876, 18.327], [3.432, 3.323, 19.628], [3.109, 8.558, 17.807], [2.044, 8.528, 21.827], [2.045, 1.527, 21.83], [0.675, 10.297, 19.963], [6.179, 3.27, 22.121], [7.306, 6.796, 18.234], [0.927, 10.277, 22.116], [5.915, 3.372, 19.949], [4.595, 1.53, 19.482], [10.058, 10.277, 23.59], [0.93, 3.276, 22.118], [2.368, 3.277, 23.647], [3.638, 6.726, 14.386], [1.605, 6.597, 16.156], [2.053, 3.59, 16.09], [3.371, 6.811, 19.737], [4.804, 10.273, 23.588], [8.767, 5.021, 23.218], [4.81, 3.273, 23.595], [4.812, 6.777, 23.594], [7.615, 10.273, 23.654], [2.045, 5.026, 21.831], [5.986, 5.108, 18.02], [9.796, 4.961, 19.557], [10.016, 5.022, 21.633], [1.934, 10.266, 18.328], [8.634, 6.749, 19.758], [6.281, 1.204, 13.903], [2.557, 8.616, 15.205], [3.412, 10.266, 19.727], [8.41, 8.536, 17.972], [9.847, 10.592, 15.912], [8.37, 4.594, 11.557], [5.921, 3.168, 14.739], [4.434, 9.965, 14.719], [8.821, 6.615, 13.526], [0.68, 4.99, 18.08], [8.53, 5.038, 17.93], [7.353, 3.23, 16.082], [2.506, 1.466, 15.34], [9.979, 5.222, 16.184], [6.657, 10.355, 16.188], [5.584, 9.596, 12.881], [3.097, 5.269, 15.817], [5.547, 6.335, 14.068], [5.585, 7.232, 12.243]]}, "run_times": ["melt and quench of 2 cells with the learned potential PET-MAD, 64 runs (164 atoms): 2,916 to 5,098 s each on 4 vCPUs (AMD EPYC, Intel Xeon).", "r²SCAN relaxation, 128 runs (164 atoms): 119 to 1,020 s each on 16 vCPUs (AMD EPYC, Intel Xeon).", "HSE06 single point, 2 runs (164 atoms): 821 to 843 s each on 16 vCPUs (Intel Xeon)."]}